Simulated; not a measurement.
{"formula": "RbAg2ICl6", "space_group": "P1", "property": "electric field gradients and quadrupole couplings", "method": {"name": "r²SCAN+rVV10", "program": "dft", "known_error": "In our tests on 74 crystals, 83 quadrupole couplings of various elements lay typically 10% from the measured ones, and within 25% four times in five, though small ones can be far off."}, "notes": ["The gradients are for atoms at rest. Vzz is the tensor's principal value of largest size. A coupling is the size of eQVzz/h, for the isotope's tabulated quadrupole moment Q (Stone, IAEA, INDC(NDS)-0833, 2021). A site's number counts its element's sites in the structure's order.", "Spin–orbit coupling is left out, which can move the gradients at and beside I. In our tests it moved some heavy elements' by next to nothing, and Bi's in Bi₂Se₃ by over half.", "The remaining notes are on the crystal's structure and ground state.", "The gap of a halide in r²SCAN+rVV10 is typically 25 to 35% too narrow, by our tests."], "caution": "Some of these results are doubtful; see the notes after them.", "structure": {"cell": {"a": 5.783, "b": 6.624, "c": 8.036, "alpha": 104.19, "beta": 75.92, "gamma": 80.2}, "sites": [["Rb", "1a", 0, 0, 0], ["Ag", "1a", 0.5871, 0.5303, -0.1798], ["Ag", "1a", 0.4921, 0.1162, 0.6005], ["I", "1a", 0.2163, 0.4413, 0.314], ["Cl", "1a", 0.1574, 0.4546, 0.8247], ["Cl", "1a", -0.0234, 0.8022, 0.3552], ["Cl", "1a", 0.5778, 0.9224, 0.8153], ["Cl", "1a", 0.4473, 0.0587, 0.2882], ["Cl", "1a", 0.8261, 0.3521, 0.4802], ["Cl", "1a", 0.6139, 0.496, 0.1284]], "relaxed_in": "r²SCAN+rVV10", "starting_structure": "a calculated one from the Alexandria database"}, "values": {"sites": {"Rb": {"Vzz_1e21_V_per_m2": -3.54, "asymmetry": 0.37, "isotope": "87Rb", "quadrupole_coupling_size_MHz": 11.4, "highest_NQR_line_MHz": 5.85}, "Ag1": {"Vzz_1e21_V_per_m2": -4.15, "asymmetry": 0.99}, "Ag2": {"Vzz_1e21_V_per_m2": 12.4, "asymmetry": 0.57}, "I": {"Vzz_1e21_V_per_m2": -168, "asymmetry": 0.04, "isotope": "127I", "quadrupole_coupling_size_MHz": 2800, "highest_NQR_line_MHz": 840}, "Cl1": {"Vzz_1e21_V_per_m2": 8.06, "asymmetry": 0.95, "Vzz_axis": "at 31° to its shortest bond (to Ag)", "isotope": "35Cl", "quadrupole_coupling_size_MHz": 15.9, "highest_NQR_line_MHz": 9.08}, "Cl2": {"Vzz_1e21_V_per_m2": 27.9, "asymmetry": 0.17, "Vzz_axis": "towards a neighbouring I", "isotope": "35Cl", "quadrupole_coupling_size_MHz": 55.1, "highest_NQR_line_MHz": 27.7}, "Cl3": {"Vzz_1e21_V_per_m2": 10.6, "asymmetry": 0.44, "Vzz_axis": "at 20° to its shortest bond (to Ag)", "isotope": "35Cl", "quadrupole_coupling_size_MHz": 20.9, "highest_NQR_line_MHz": 10.8}, "Cl4": {"Vzz_1e21_V_per_m2": 16.6, "asymmetry": 0.57, "Vzz_axis": "towards a neighbouring I", "isotope": "35Cl", "quadrupole_coupling_size_MHz": 32.8, "highest_NQR_line_MHz": 17.2}, "Cl5": {"Vzz_1e21_V_per_m2": 24.6, "asymmetry": 0.21, "Vzz_axis": "towards a neighbouring I", "isotope": "35Cl", "quadrupole_coupling_size_MHz": 48.7, "highest_NQR_line_MHz": 24.5}, "Cl6": {"Vzz_1e21_V_per_m2": 22.1, "asymmetry": 0.26, "Vzz_axis": "towards a neighbouring I", "isotope": "35Cl", "quadrupole_coupling_size_MHz": 43.6, "highest_NQR_line_MHz": 22.0}}}, "ground_state": {"method": "r²SCAN+rVV10", "program": "dft", "energy_above_hull_meV_per_atom": 82, "magnetic_order": "none"}, "notes_on_the_results": {"notes": ["By Löwdin's projections, Cl2's p orbital along the axis of Vzz holds 1.47 electrons, and the two across it 1.95 each on average; Cl5's p orbital along the axis of Vzz holds 1.54 electrons, and the two across it 1.94 each on average; Cl6's p orbital along the axis of Vzz holds 1.53 electrons, and the two across it 1.93 each on average. These counts move charge from anions to cations, so they compare only between sites with like neighbours, and to about 0.03 electron. In our tests such counts followed large changes of a gradient, but not always those of about 10%.", "Where the asymmetry is near 1, Vzz's sign and axis say little.", "The remaining notes are on the crystal's structure and ground state.", "The crystal's relaxation moved far from the starting structure."]}, "run_times": {"this_property": ["r²SCAN+rVV10 single point with electric field gradients (10 atoms, 144 k-points): 30 s on 16 vCPUs (Intel Xeon).", "r²SCAN+rVV10 single point (10 atoms, 144 k-points): 38 s on 16 vCPUs (Intel Xeon).", "Together these used 18 vCPU-minutes."]}}